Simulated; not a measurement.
{"formula": "Ca2Rh5Ga4", "space_group": "Fmmm", "property": "electric field gradients and quadrupole couplings", "method": {"name": "r²SCAN", "program": "dft", "known_error": "In our tests on 74 crystals, 83 quadrupole couplings of various elements lay typically 10% from the measured ones, and within 25% four times in five, though small ones can be far off."}, "notes": ["The gradients are for atoms at rest. Vzz is the tensor's principal value of largest size. A coupling is the size of eQVzz/h, for the isotope's tabulated quadrupole moment Q (Stone, IAEA, INDC(NDS)-0833, 2021). A site's number counts its element's sites in the structure's order."], "caution": "Some of these results are doubtful; see the notes after them.", "values": {"sites": {"Ca": {"Vzz_1e21_V_per_m2": -1.68, "asymmetry": 0.74, "isotope": "43Ca", "quadrupole_coupling_size_MHz": 1.66, "highest_NQR_line_MHz": 0.334}, "Rh1": {"Vzz_1e21_V_per_m2": -4.98, "asymmetry": 0.28}, "Rh2": {"Vzz_1e21_V_per_m2": -7.33, "asymmetry": 0.46}, "Rh3": {"Vzz_1e21_V_per_m2": -12.7, "asymmetry": 0.16}, "Ga": {"Vzz_1e21_V_per_m2": -10.3, "asymmetry": 0.72, "Vzz_axis": "at 37° to its shortest bond (to Rh)", "isotope": "69Ga", "quadrupole_coupling_size_MHz": 42.7, "highest_NQR_line_MHz": 23.1}}}, "structure": {"cell": {"a": 5.757, "b": 9.699, "c": 14.327}, "sites": [["Ca", "8i", 0, 0, 0.3734], ["Rh", "4a", 0, 0, 0], ["Rh", "8e", 0.25, 0.25, 0], ["Rh", "8f", 0.25, 0.25, 0.25], ["Ga", "16m", 0, 0.1581, 0.1309]], "relaxed_in": "r²SCAN", "starting_structure": "a calculated one from the Alexandria database"}, "ground_state": {"method": "r²SCAN", "program": "dft", "energy_above_hull_meV_per_atom": 54, "magnetic_order": "none"}, "notes_on_the_results": {"notes": ["By Löwdin's projections, Ga's p orbital along the axis of Vzz holds 0.81 electrons, and the two across it 0.69 each on average. These counts move charge from anions to cations, so they compare only between sites with like neighbours, and to about 0.03 electron. In our tests an imbalance of under 0.2 electron followed the gradient poorly.", "At Ca, Rh1, Rh2 and Rh3, a coarser mesh of k-points may change the gradient by up to a quarter, or by 0.04 × 10²¹ V/m² where it is small."]}, "run_times": {"this_property": ["r²SCAN single point with electric field gradients (11 atoms, 980 k-points): 19 s on 16 vCPUs (AMD EPYC).", "r²SCAN single point with electric field gradients (11 atoms, 448 k-points): 35 s on 4 vCPUs (AMD EPYC).", "r²SCAN single point (11 atoms, 448 k-points): 53 s on 4 vCPUs (Intel Xeon).", "Together these used 11 vCPU-minutes."]}}